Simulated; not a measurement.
{"formula": "LiCd4F10", "space_group": "C2/m", "property": "orbital make-up of the electronic states", "method": {"name": "r²SCAN, with Löwdin's projections of the states", "program": "our DFT code", "known_error": "In our tests on 61 crystals, our DFT code and VASP agreed within 0.05 eV on a centre and 1 point on a share nine times in ten, but another choice of orbitals often changes a share by 10 to 60% of itself, and typically moves a centre by 0.1 eV, or by 0.3 for an early metal's d and 0.7 for a metal's p."}, "notes": ["Our DFT code projects the states on free atoms' orbitals, made orthogonal by Löwdin's method, and our own script averages over energy, so counts and shares are approximate.", "A shell's centre is the mean energy of the middle 80% of its filled states, over all its element's atoms, and its marks are the means around their 10% and 90% points. Its count includes its share of the bonds, so a formally empty shell has one too.", "What a shell has below the lowest energy that is counted, as in the 2s bands of N, O and F, is left out, so its count can be short.", "In our tests against measurement (in arXiv:1505.05245 and arXiv:2007.11150), r²SCAN put the d states of Zn and Cd 1.6 to 3.2 eV too high.", "Energies are from the valence-band top, and states are counted down to −12 eV, or −17 for Cd 4d. A shell may have gaps between its marks, so its centre is a mean and needn't be a level. Weight in a distant band can pull a mark far out, and the centre too.", "The shares of the highest filled and the lowest empty state are means over any states that are degenerate with them. Those within 0.3 eV can differ, since a flatter band nearby can outweigh that state.", "The rest of the states lies in shells that aren't named, such as most elements' outer s, or in no orbital, as between the atoms. Most metals' empty p shells aren't projected on, so their neighbours' counts and shares take in part of that weight.", "The remaining notes are on the crystal's structure and ground state.", "Where the moments lie on non-metals, the gap in r²SCAN can be far narrower than a hybrid functional's.", "r²SCAN can choose the wrong magnetic order, or give one to a crystal that really has none."], "caution": "The crystal's structure or ground state is in some doubt; see the notes after the results.", "values": {"filled_shells": {"Cd 4d": {"electrons_per_atom": 10.0, "centre_eV": -4.56, "lower_mark_eV": -5.2, "upper_mark_eV": -2.3}, "F 2p": {"electrons_per_atom": 5.7, "centre_eV": -1.64, "lower_mark_eV": -4.1, "upper_mark_eV": -0.3}}, "shares_within_0.3_eV_of_the_valence_band_top_percent": {"F 2p": 88, "Cd 4d": 12}, "shares_within_0.3_eV_of_the_conduction_band_bottom_percent": {"F 2p": 97, "Cd 4d": 1, "the rest": 2}, "shares_of_the_highest_filled_state_percent": {"F 2p": 90, "Cd 4d": 10}, "shares_of_the_lowest_empty_state_percent": {"F 2p": 95, "the rest": 4}, "other_spins_edge_below_the_valence_band_top_eV": 0.02, "other_spins_edge_above_the_conduction_band_bottom_eV": 2.37, "top_and_bottom_have_opposite_spins": false}, "structure": {"cell": {"a": 6.592, "b": 3.786, "c": 14.956, "beta": 95.85}, "sites": [["Li", "2a", 0, 0, 0], ["Cd", "4i", 0.1914, 0, 0.6051], ["Cd", "4i", 0.4258, 0, 0.1849], ["F", "4i", 0.0787, 0, 0.1302], ["F", "4i", 0.1541, 0, 0.4477], ["F", "4i", 0.2288, 0, 0.7625], ["F", "4i", 0.3736, 0, 0.027], ["F", "4i", 0.4631, 0, 0.3422]], "relaxed_in": "r²SCAN", "starting_structure": "a calculated one from the Alexandria database"}, "ground_state": {"method": "r²SCAN", "program": "our DFT code", "energy_above_hull_meV_per_atom": 34, "magnetic_order": "ferromagnetic", "kind_of_order_is_decided_in_this_method": false}, "notes_on_the_results": {"notes": ["The remaining notes are on the crystal's structure and ground state.", "The crystal's relaxation began in space group R-3m with 15 atoms in the primitive cell, and didn't keep that symmetry.", "The magnetic order is undecided, since an order that lay near or below parallel spins in rougher runs has no final run on this structure."]}, "run_times": {"this_property": ["Our DFT code, r²SCAN single point with density of states (60 atoms, 4×4×4 k-mesh, 576-point k-mesh for the density of states, spin-polarised): 17 min on 16 vCPUs (Intel Xeon)."]}}